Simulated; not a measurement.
{"film": "amorphous In–Ga–Zn oxide (In:Ga:Zn = 1:4:1)", "defect": "none", "method": "Plane-wave PAW DFT in VASP 6.6.1, with the potentials In_d, Ga_d_GW, Zn, O and H, at 450 eV, in a periodic amorphous cell of about 72 metal atoms, made self-consistent at the one k-point (¼, ¼, ¼). Each run begins with a rough one in PBEsol, which in a charged cell gives a BRMIX warning, as it starts from neutral atoms. Every run is a single point at a structure that r²SCAN relaxed in our DFT code, in a cell that a learned potential had quenched. r²SCAN and LAK are meta-GGAs, and HSE06 is a screened hybrid. A quadrupole coupling, as NMR sees it, is C_Q = eQV_zz/h, where V_zz is the largest principal value in size of the electric field gradient at the nucleus, with the atoms at rest and no spin. η is that tensor's asymmetry, from 0 to 1, and near 1 the sign of C_Q means little. Q is 2.85783 for ²H, −25.58 for ¹⁷O, 772 for ¹¹⁵In, 107 for ⁷¹Ga and 122 for ⁶⁷Zn, in mb (Pyykkö, Mol. Phys. 116, 1328, 2018), the last good to 8%. The cores are frozen, so their polarisation is left out. Semicore r²SCAN frees the s and p shells under the metals' d shells, with their _sv_GW potentials at 520 eV. In, Ga and Zn count as bonded to O within 2.65, 2.35 and 2.5 Å, and to H within 2.45, 2.2 and 2.25, and H to O within 1.3.", "film's_making": "The film is modelled by 8 cubic, periodic and stoichiometric cells of 174 atoms, with no surface and no hydrogen of their own. A learned potential cooled each from a melt, at 10 K/ps from 1,900 to 700 K, at no pressure. r²SCAN relaxed the cells to zero pressure, though a cube keeps a shear stress of about 1 GPa, and aged them: it put a vacancy (neutral, and +2) or a proton at each O, or a hydride beside each metal atom, relaxed, undid that and relaxed again, and kept any form that was over 0.04 eV lower with no O–O or metal–metal bond. A wider search can still find lower ones. A sputtered or ALD film isn't made so, and its structure may differ.", "known_errors": "Against PySCF's r²SCAN with all electrons in 11 small molecules, the gradients at In, Ga and Zn were on average 10 to 12% too small with the usual potentials, and 2 to 4% with semicore ones, which free the next s and p shells. With either they were about 4% too small at O, and 3% too large at H. In four cells of amorphous InGaZnO₄, semicore potentials raised In's by 10%, Ga's by 9% and Zn's by 4%. No value here is corrected for that. In five defects' cells with the usual potentials, a cutoff of 600 eV or four k-points moved an element's in r²SCAN by under 1% on average. No larger cell was tried, and no second code has repeated a film.", "lab_check": "Against seven measured couplings of Zn, Ga and O in crystalline oxides and hydroxides, r²SCAN's median miss was 20%, which misses our bar of 15%, LAK's 20% and HSE06's 18%. r²SCAN's were 20 to 26% too small at three Ga, 43% at the one Zn, and up to 17% too large at three O. With semicore potentials, which we tried afterwards, its median miss was 18%. We found none at In or H, or in a film.", "series": "Quadrupole couplings: perfect cells of amorphous In–Ga–Zn oxide (In:Ga:Zn = 1:4:1)", "cell": {"name": "cell 4", "atoms": "In12 Ga48 Zn12 O102", "side_Å": 12.87, "film's_density_g/cm³": 5.53}, "¹¹⁵In": {"columns": "the atom (and its neighbours), its shortest and longest bonds in Å, C_Q in MHz in r²SCAN, LAK, HSE06 and semicore r²SCAN, and η in r²SCAN", "rows": ["0 (6 O) 2.02 2.44 -284 -283 -301 -305 0.56", "1 (6 O) 2.03 2.41 -252 -250 -267 -277 0.39", "2 (6 O) 2.15 2.28 72 70 76 89 0.71", "3 (6 O) 2.06 2.52 -164 -163 -173 -184 0.74", "4 (6 O) 2.07 2.48 181 180 192 191 0.88", "5 (5 O) 2.08 2.34 -260 -256 -275 -298 0.74", "6 (6 O) 2.10 2.25 -60 -59 -63 -68 0.48", "7 (5 O) 2.11 2.23 -149 -147 -158 -166 0.78", "8 (5 O) 2.04 2.29 -331 -328 -351 -368 0.53", "9 (6 O) 2.10 2.32 163 163 171 164 0.43", "10 (6 O) 2.16 2.47 251 249 263 278 0.66", "11 (6 O) 2.09 2.60 241 240 252 266 0.44"], "mean_size_of_C_Q_MHz": {"all": {"r²SCAN": 201, "LAK": 199, "HSE06": 212, "semicore r²SCAN": 221}, "the 3 with 5 O": {"r²SCAN": 247, "LAK": 244, "HSE06": 261, "semicore r²SCAN": 277}, "the 9 with 6 O": {"r²SCAN": 185, "LAK": 184, "HSE06": 195, "semicore r²SCAN": 203}}}, "⁷¹Ga": {"columns": "the atom (and its neighbours), its shortest and longest bonds in Å, C_Q in MHz in r²SCAN, LAK, HSE06 and semicore r²SCAN, and η in r²SCAN", "rows": ["12 (4 O) 1.81 1.88 16.3 16.5 17.0 17.6 0.19", "13 (5 O) 1.87 2.07 -18.8 -19.0 -19.3 -19.9 0.63", "14 (5 O) 1.87 2.08 -17.9 -18.2 -18.6 -19.1 0.31", "15 (5 O) 1.84 2.22 -6.5 -6.7 -6.7 -6.8 0.84", "16 (4 O) 1.80 1.92 -19.2 -19.3 -20.2 -21.3 0.75", "17 (5 O) 1.85 2.10 -18.3 -18.5 -19.1 -19.2 0.26", "18 (5 O) 1.88 1.98 14.8 -14.8 15.2 -16.3 0.99", "19 (4 O) 1.82 1.85 13.2 13.1 13.5 14.5 0.79", "20 (4 O) 1.79 1.87 -17.9 -17.9 -18.7 -19.3 0.56", "21 (5 O) 1.82 2.27 -20.4 -20.7 -21.4 -22.3 0.64", "22 (5 O) 1.86 2.04 -20.2 -20.4 -21.0 -21.7 0.15", "23 (6 O) 1.91 2.26 16.3 16.7 17.0 17.9 0.55", "24 (5 O) 1.86 2.04 21.7 21.8 22.6 24.0 0.64", "25 (4 O) 1.84 1.85 11.0 11.1 11.6 11.9 0.47", "26 (5 O) 1.87 1.95 23.3 23.3 24.1 25.4 0.27", "27 (4 O) 1.81 1.88 23.3 23.3 24.2 25.6 0.29", "28 (4 O) 1.80 1.84 12.3 12.2 12.7 13.1 0.58", "29 (4 O) 1.82 1.88 17.8 17.6 18.5 19.4 0.56", "30 (5 O) 1.86 2.06 -12.1 -12.3 -12.8 -13.3 0.89", "31 (4 O) 1.86 1.87 11.1 11.2 11.5 12.3 0.43", "32 (4 O) 1.81 1.91 -24.4 -24.4 -25.6 -26.8 0.13", "33 (6 O) 1.92 2.04 11.5 11.6 12.0 11.9 0.37", "34 (4 O) 1.84 1.88 -15.5 -15.7 -16.4 -16.8 0.65", "35 (4 O) 1.83 1.86 -8.4 -8.4 -8.8 -9.3 0.64", "36 (4 O) 1.81 1.86 -15.0 -14.9 -15.6 -16.6 0.47", "37 (5 O) 1.87 1.98 9.4 9.4 9.8 10.3 0.34", "38 (5 O) 1.86 2.15 20.2 20.4 20.9 21.8 0.66", "39 (5 O) 1.85 2.00 -7.7 -7.7 -7.9 -8.3 0.82", "40 (4 O) 1.82 1.88 14.3 14.3 15.0 16.0 0.06", "41 (5 O) 1.86 2.03 -11.2 -11.4 -11.7 -12.5 0.82", "42 (5 O) 1.81 2.17 12.3 12.3 12.8 13.1 0.31", "43 (4 O) 1.83 1.89 15.9 16.1 16.3 17.1 0.70", "44 (4 O) 1.82 1.88 16.3 16.3 16.9 17.8 0.16", "45 (4 O) 1.81 1.99 30.2 30.5 31.2 32.8 0.44", "46 (5 O) 1.88 2.12 10.0 -10.0 -10.3 -11.2 1.00", "47 (4 O) 1.83 1.93 17.8 17.9 18.6 19.7 0.88", "48 (4 O) 1.81 1.94 19.5 19.4 20.0 21.5 0.83", "49 (5 O) 1.82 2.09 19.5 20.0 20.2 20.4 0.40", "50 (5 O) 1.85 1.97 13.3 13.3 13.8 14.2 0.15", "51 (4 O) 1.79 1.88 -19.5 -19.6 -20.3 -21.3 0.47", "52 (4 O) 1.83 1.87 -10.3 -10.4 -10.6 -11.7 0.44", "53 (4 O) 1.81 1.87 -13.5 -13.6 -14.2 -15.3 0.95", "54 (4 O) 1.78 1.90 -22.6 -22.5 -23.5 -24.8 0.94", "55 (4 O) 1.84 1.93 16.4 16.6 -17.0 -18.2 0.99", "56 (4 O) 1.82 1.85 -11.7 -11.8 -12.2 -13.1 0.09", "57 (5 O) 1.84 2.03 -8.2 -8.3 -8.5 -9.4 0.24", "58 (4 O) 1.83 1.89 12.0 12.0 12.4 13.4 0.29", "59 (4 O) 1.81 1.89 18.2 18.2 18.8 20.6 0.40"], "mean_size_of_C_Q_MHz": {"all": {"r²SCAN": 15.8, "LAK": 15.9, "HSE06": 16.4, "semicore r²SCAN": 17.2}, "the 27 with 4 O": {"r²SCAN": 16.4, "LAK": 16.5, "HSE06": 17.1, "semicore r²SCAN": 18.1}, "the 19 with 5 O": {"r²SCAN": 15.0, "LAK": 15.2, "HSE06": 15.6, "semicore r²SCAN": 16.3}}}, "⁶⁷Zn": {"columns": "the atom (and its neighbours), its shortest and longest bonds in Å, C_Q in MHz in r²SCAN, LAK, HSE06 and semicore r²SCAN, and η in r²SCAN", "rows": ["60 (4 O) 1.90 2.05 19.1 19.5 19.7 19.3 0.49", "61 (4 O) 1.87 2.26 -37.4 -37.7 -39.2 -40.6 0.82", "62 (5 O) 1.97 2.19 20.6 21.0 20.8 21.6 0.55", "63 (4 O) 1.87 2.12 28.8 29.2 29.4 29.2 0.67", "64 (4 O) 1.88 2.09 -24.7 -25.0 -25.8 -25.7 0.78", "65 (3 O) 1.91 1.93 47.9 48.5 48.0 50.5 0.31", "66 (4 O) 1.90 2.06 21.8 22.0 22.1 22.6 0.26", "67 (5 O) 1.95 2.22 20.8 21.2 21.2 21.3 0.45", "68 (4 O) 1.91 2.20 31.7 32.5 32.3 33.2 0.78", "69 (4 O) 1.94 2.17 20.8 21.2 21.0 21.7 0.65", "70 (5 O) 1.94 2.48 21.5 21.8 22.0 22.9 0.47", "71 (4 O) 1.93 2.00 -19.0 -19.2 -19.6 -19.9 0.26"], "mean_size_of_C_Q_MHz": {"all": {"r²SCAN": 26.2, "LAK": 26.6, "HSE06": 26.8, "semicore r²SCAN": 27.4}, "the 8 with 4 O": {"r²SCAN": 25.4, "LAK": 25.8, "HSE06": 26.1, "semicore r²SCAN": 26.5}, "the 3 with 5 O": {"r²SCAN": 21.0, "LAK": 21.3, "HSE06": 21.3, "semicore r²SCAN": 21.9}}}, "¹⁷O": {"columns": "the atom (and its neighbours), its shortest and longest bonds in Å, C_Q in MHz in r²SCAN, LAK, HSE06 and semicore r²SCAN, and η in r²SCAN", "rows": ["72 (Ga3) 1.87 2.03 5.60 5.28 5.79 5.61 0.61", "73 (InGa2) 1.84 2.23 5.12 4.80 5.33 5.13 0.04", "74 (InGaZn2) 1.81 2.27 3.84 3.62 3.95 3.84 0.61", "75 (Ga3) 1.81 1.94 6.60 6.24 6.76 6.62 0.20", "76 (InGa2Zn) 1.84 2.24 3.04 2.83 3.18 3.05 0.62", "77 (InGa2) 1.83 2.29 5.47 -5.14 5.68 5.49 0.98", "78 (In2GaZn) 1.86 2.34 -3.14 -3.10 -3.19 -3.13 0.58", "79 (Ga3) 1.79 1.95 5.17 4.83 5.33 5.18 0.45", "80 (Ga3) 1.87 1.98 5.87 5.59 6.04 5.88 0.42", "81 (InGa2) 1.81 2.13 6.52 6.23 6.66 6.53 0.46", "82 (Ga2Zn) 1.83 1.96 4.23 3.90 4.41 4.23 0.86", "83 (InGa2) 1.84 2.15 5.75 5.39 5.97 5.76 0.49", "84 (InGaZn) 1.84 2.04 5.69 5.34 5.85 5.69 0.26", "85 (InGa2) 1.83 2.21 5.46 5.11 5.67 5.47 0.40", "86 (InZn3) 1.95 2.12 2.13 2.02 2.19 2.11 0.59", "87 (GaZn3) 1.85 2.05 -2.67 -2.62 -2.79 -2.69 1.00", "88 (InGa2) 1.84 2.11 6.21 5.81 6.42 6.22 0.07", "89 (InGa2) 1.87 2.06 4.08 3.73 4.28 4.08 0.75", "90 (Ga2Zn) 1.86 1.92 5.38 4.96 5.62 5.39 0.63", "91 (Ga3) 1.85 1.88 5.80 5.49 5.98 5.82 0.10", "92 (In2Ga2) 1.97 2.17 1.61 1.53 -1.72 -1.61 1.00", "93 (Ga2Zn) 1.88 1.94 3.30 3.10 3.42 3.30 0.94", "94 (InGa2) 1.82 2.22 4.29 3.97 4.48 4.30 0.62", "95 (In2GaZn) 1.94 2.16 2.00 1.91 2.14 2.00 0.57", "96 (InGa2) 1.85 2.13 5.50 5.05 5.73 5.51 0.55", "97 (Ga3) 1.81 2.12 3.16 2.89 3.37 3.18 0.65", "98 (InGa2Zn) 1.89 2.26 2.69 2.53 2.82 2.70 0.55", "99 (InGa2Zn) 1.93 2.27 2.39 2.31 2.38 2.38 0.65", "100 (Ga3) 1.86 1.88 4.84 4.51 5.06 4.86 0.53", "101 (In2Ga2) 1.91 2.31 -2.18 -2.06 -2.27 -2.19 0.75", "102 (InGa2Zn) 1.82 2.52 4.24 4.01 4.31 4.23 0.92", "103 (InGa2) 1.78 2.15 5.16 4.71 5.40 5.18 0.71", "104 (Ga3) 1.84 1.91 6.41 5.97 6.66 6.44 0.11", "105 (Ga2Zn) 1.80 1.98 2.30 2.15 2.41 2.31 0.70", "106 (In2GaZn) 1.94 2.17 -2.98 -2.91 -3.02 -2.97 0.55", "107 (InGa2) 1.92 2.20 3.29 3.10 3.42 3.30 0.71", "108 (Ga3) 1.88 2.00 3.17 -2.94 3.37 -3.18 1.00", "109 (Ga3) 1.86 1.89 5.76 5.45 5.88 5.78 0.44", "110 (Ga3) 1.81 2.08 5.23 4.91 5.38 5.24 0.83", "111 (In2GaZn) 1.96 2.17 -1.29 -1.37 -1.24 -1.27 0.41", "112 (Ga2Zn) 1.81 1.94 4.85 4.42 5.07 4.86 0.62", "113 (In2Ga) 1.86 2.23 4.80 4.43 5.07 4.80 0.57", "114 (InGaZn) 1.81 2.08 5.16 4.85 5.35 5.17 0.30", "115 (Ga3Zn2) 1.90 2.48 3.06 3.02 3.10 3.06 0.60", "116 (Ga4) 1.85 2.26 2.98 2.79 3.10 2.98 0.83", "117 (Ga2Zn) 1.82 2.00 5.07 -4.81 5.22 5.07 0.98", "118 (InGa2) 1.84 2.28 5.16 4.80 5.37 5.17 0.67", "119 (In3Ga) 1.91 2.41 -2.11 -1.92 -2.26 -2.11 0.33", "120 (InGaZn2) 1.85 2.41 3.41 3.28 3.49 3.40 0.71", "121 (Ga3) 1.82 2.03 -4.15 -3.95 -4.32 -4.17 0.56", "122 (Ga3) 1.84 1.91 6.05 5.70 6.26 6.08 0.31", "123 (Ga3) 1.83 2.10 5.50 5.16 5.67 5.52 0.26", "124 (In2Zn) 1.91 2.19 5.45 4.91 5.77 5.44 0.49", "125 (InGa2) 1.81 2.20 -4.79 -4.46 -4.98 -4.81 0.97", "126 (Ga3) 1.86 1.95 4.20 4.01 4.35 4.22 0.45", "127 (InGa2) 1.79 2.19 3.75 3.47 3.92 3.76 0.91", "128 (Ga2Zn) 1.82 1.95 4.71 4.38 4.87 4.73 0.40", "129 (Ga2Zn) 1.84 1.93 5.13 4.81 5.29 5.14 0.35", "130 (InGaZn) 1.91 2.10 5.04 4.70 5.25 5.05 0.84", "131 (Ga2Zn) 1.85 1.92 4.92 4.68 5.04 4.94 0.30", "132 (Ga2Zn) 1.81 1.91 6.04 5.61 6.24 6.05 0.59", "133 (Ga2Zn) 1.84 2.08 5.15 4.92 5.25 5.17 0.63", "134 (In2Ga) 1.91 2.16 3.69 3.54 3.81 3.67 0.19", "135 (Ga2Zn2) 1.87 2.20 -3.97 -3.77 -4.10 -3.97 0.16", "136 (InGa2) 1.89 2.10 4.30 4.02 4.49 4.32 0.66", "137 (InGa2) 1.83 2.25 4.06 3.83 4.19 4.06 0.70", "138 (Ga2Zn) 1.80 2.19 6.34 6.01 6.48 6.37 0.09", "139 (Ga3) 1.83 1.95 4.85 4.48 5.04 4.87 0.58", "140 (InGa2Zn) 1.98 2.22 3.29 3.18 3.40 3.29 0.67", "141 (InGa3) 1.87 2.60 2.94 2.80 3.03 2.95 0.56", "142 (InGaZn) 1.82 2.11 6.25 5.78 6.46 6.25 0.20", "143 (InGa2) 1.84 2.19 4.80 4.47 5.01 4.82 0.26", "144 (Ga3) 1.86 2.07 5.69 5.43 5.84 5.70 0.11", "145 (Ga3) 1.83 1.96 6.46 6.09 6.61 6.48 0.26", "146 (Ga4) 1.86 2.27 -3.48 -3.31 -3.60 -3.49 0.13", "147 (InGa2) 1.82 2.10 4.33 4.03 4.52 4.33 0.85", "148 (Ga2Zn) 1.87 2.00 5.19 4.90 5.35 5.19 0.34", "149 (InGa2Zn) 1.84 2.23 2.46 2.34 2.52 2.46 0.64", "150 (InGa2) 1.83 2.44 5.86 5.51 6.07 5.88 0.34", "151 (Ga2Zn) 1.82 1.90 5.37 4.97 5.57 5.39 0.33", "152 (Ga3) 1.87 2.09 5.10 4.84 5.28 5.11 0.51", "153 (InGa2) 1.84 2.09 5.30 4.94 5.52 5.31 0.64", "154 (Ga3) 1.83 1.90 5.83 5.42 6.00 5.84 0.37", "155 (Ga3) 1.87 1.99 4.72 4.55 4.82 4.73 0.28", "156 (InGa2Zn) 1.86 2.31 -3.45 -3.30 -3.59 -3.47 0.33", "157 (Ga3) 1.82 1.92 5.34 4.96 5.56 5.36 0.46", "158 (Ga3) 1.84 1.91 3.95 3.65 4.13 3.96 0.12", "159 (In3Ga) 1.83 2.48 -2.57 -2.47 -2.65 -2.57 0.17", "160 (Ga3) 1.86 1.88 6.46 6.11 6.63 6.49 0.10", "161 (Ga3) 1.82 1.88 5.23 4.78 5.51 5.25 0.12", "162 (InGa2Zn) 1.97 2.31 3.32 3.09 3.44 3.31 0.21", "163 (In3) 2.03 2.22 3.83 3.43 4.05 3.83 0.88", "164 (Ga2Zn) 1.83 1.88 4.88 4.49 5.07 4.89 0.45", "165 (In2Ga) 1.89 2.16 5.09 4.68 5.36 5.09 0.70", "166 (Ga3) 1.85 1.96 5.30 4.99 5.52 5.32 0.22", "167 (InGa2) 1.84 2.14 3.25 3.02 3.39 3.26 0.61", "168 (Ga2Zn) 1.82 2.00 4.70 4.43 4.87 4.71 0.66", "169 (InGa2) 1.82 2.10 6.19 5.83 6.38 6.20 0.29", "170 (Ga2Zn) 1.83 1.97 3.75 3.49 3.90 3.76 0.76", "171 (Ga2Zn) 1.81 1.94 5.44 5.03 5.65 5.45 0.49", "172 (Ga3Zn) 1.84 2.19 3.46 3.32 3.57 3.48 0.73", "173 (In2Ga2) 1.89 2.47 1.78 1.65 1.87 1.79 0.41"], "mean_size_of_C_Q_MHz": {"all": {"r²SCAN": 4.44, "LAK": 4.17, "HSE06": 4.6, "semicore r²SCAN": 4.45}, "the 75 with 3 metals": {"r²SCAN": 5.02, "LAK": 4.7, "HSE06": 5.21, "semicore r²SCAN": 5.04}, "the 26 with 4 metals": {"r²SCAN": 2.82, "LAK": 2.69, "HSE06": 2.92, "semicore r²SCAN": 2.83}}}, "run_times": ["r²SCAN ground state, with core levels and field gradients, in VASP (174 atoms): 909 s on 16 vCPUs (Intel Xeon).", "LAK ground state, with core levels and field gradients, in VASP (174 atoms): 936 s on 16 vCPUs (AMD EPYC).", "HSE06 ground state, with core levels and field gradients, in VASP (174 atoms): 3,586 s on 16 vCPUs (AMD EPYC).", "semicore r²SCAN ground state, with core levels and field gradients, in VASP (174 atoms): 2,382 s on 16 vCPUs (Intel Xeon)."]}